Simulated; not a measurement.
{"formula": "FeNbF6", "space_group": "P-1", "property": "phonon spectrum", "method": {"name": "harmonic phonons by finite displacements in r²SCAN+U", "program": "The DFT code for the forces and phonopy 4.13 for the dynamical matrices, with our own scripts for the force constants, their interpolation and the sums", "known_error": "In our tests of r²SCAN on magnetic insulators, mostly with a U, the highest optical frequency at Γ, without any longitudinal shift, was typically 1% from the measured one and at worst 35% (17 crystals), and the entropy, which lacks the spins' part, up to 22% too low (4). Those tests had phonopy's usual interpolation, and not this one, which hasn't been tested against measurement. It's least sure for the softest sound waves, which it can make too stiff or too soft, and so for the displacements, above all in layers, chains or molecules."}, "notes": ["The force constants are from frozen waves at 12 distinct wavevectors, on a superlattice that is at least 10 Å across. One further wave was calculated apart, and the interpolation doesn't use it.", "The LO–TO splitting is from Born charges and ε∞ found by perturbation theory with PBEsol+U, on the crystal as relaxed in PBEsol+U, with a U of 3.5 eV on Fe and 3.5 eV on Nb, so the longitudinal modes and the highest frequency are less sure than the rest.", "The optical frequencies at Γ are without the shift of the longitudinal modes.", "The sums over the modes are given whether or not the crystal survives to each temperature, and leave out anharmonicity, thermal expansion and the spins' part.", "The forces are those of its calculated ferrimagnetic order at 0 K.", "An instability between the calculated wavevectors could be missed, as could a weak one to a uniform strain.", "The Debye temperature is that of a Debye spectrum with the same mean frequency, and can lie far from the usual one, which rests on the sound waves.", "Wavevectors q are in the reciprocal axes of the conventional cell.", "The remaining notes are on the crystal's structure and ground state.", "A non-collinear magnetic order, of which none was calculated, may be lower.", "r²SCAN+U can choose the wrong magnetic order, or give one to a crystal that really has none.", "With a U, an order of the d orbitals can distort a crystal far more than it really does."], "caution": "Some of these results are doubtful; see the notes after them.", "structure": {"cell": {"a": 5.168, "b": 5.205, "c": 5.568, "alpha": 63.75, "beta": 65, "gamma": 62}, "sites": [["Fe", "1a", 0, 0, 0], ["Nb", "1h", 0.5, 0.5, 0.5], ["F", "2i", 0.1435, 0.3745, 0.7379], ["F", "2i", 0.2533, 0.8702, 0.2515], ["F", "2i", 0.3665, 0.7384, 0.7497]], "relaxed_in": "r²SCAN+U (U = 2.5 eV on Fe)", "starting_structure": "a calculated one from the Materials Project"}, "values": {"has_imaginary_modes": false, "highest_frequency_cm-1": 668, "optical_frequencies_at_gamma_cm-1": [93, 101, 123, 139, 165, 175, 187, 193, 212, 212, 228, 252, 277, 278, 291, 346, 471, 490, 504, 534, 627], "highest_longitudinal_frequency_at_gamma_cm-1": 668, "frequencies_at_zone_boundary_cm-1": {"q = (1/2, 0, 1/2)": [49, 65, 81, 85, 123, 125, 144, 154, 160, 176, 192, 202, 214, 224, 228, 276, 293, 303, 375, 504, 520, 541, 557, 612], "q = (0, 1/2, 1/2)": [52, 54, 88, 106, 122, 127, 139, 145, 145, 177, 201, 208, 221, 224, 240, 301, 310, 362, 390, 494, 514, 538, 557, 609], "q = (1/2, 1/2, 0)": [52, 54, 88, 98, 110, 126, 141, 156, 157, 174, 186, 198, 218, 227, 253, 287, 320, 359, 400, 496, 528, 540, 545, 610], "q = (0, 1/2, 0)": [69, 82, 89, 92, 103, 121, 137, 143, 177, 182, 204, 217, 220, 257, 266, 279, 285, 309, 330, 461, 509, 517, 620, 621], "q = (1/2, 0, 0)": [69, 78, 82, 99, 108, 119, 127, 156, 166, 183, 208, 216, 233, 251, 259, 263, 302, 307, 339, 473, 495, 504, 622, 635], "q = (1/2, 1/2, 1/2)": [71, 89, 92, 93, 108, 119, 125, 136, 172, 186, 206, 210, 228, 243, 268, 282, 289, 294, 332, 467, 503, 521, 619, 623], "q = (0, 0, 1/2)": [79, 81, 88, 89, 113, 122, 140, 148, 157, 186, 203, 210, 237, 246, 254, 277, 290, 301, 313, 467, 493, 504, 623, 652]}, "dispersion_cm-1": {"(ζ, 0, 0)": {"ζ = 0": [0, 0, 0, 93, 101, 128, 150, 166, 175, 192, 195, 212, 218, 228, 252, 278, 290, 299, 348, 471, 504, 510, 627, 652], "ζ = 1/8*": [22, 26, 29, 95, 101, 128, 150, 162, 175, 185, 194, 213, 228, 231, 253, 280, 292, 299, 344, 472, 502, 509, 627, 649], "ζ = 1/4*": [47, 49, 55, 98, 100, 128, 150, 152, 168, 181, 198, 218, 229, 249, 252, 274, 292, 315, 333, 474, 497, 507, 626, 642], "ζ = 3/8*": [64, 68, 75, 96, 104, 127, 133, 157, 163, 182, 203, 223, 227, 251, 260, 266, 293, 319, 333, 474, 494, 505, 623, 637], "ζ = 1/2": [69, 78, 82, 99, 108, 119, 127, 156, 166, 183, 208, 216, 233, 251, 259, 263, 302, 307, 339, 473, 495, 504, 622, 635]}, "(0, ζ, 0)": {"ζ = 0": [0, 0, 0, 93, 101, 125, 149, 165, 175, 188, 203, 212, 216, 228, 252, 278, 279, 309, 348, 471, 494, 534, 627, 636], "ζ = 1/8*": [22, 26, 30, 94, 102, 127, 152, 162, 168, 182, 202, 215, 227, 229, 255, 275, 285, 307, 344, 471, 495, 531, 627, 633], "ζ = 1/4*": [44, 53, 55, 97, 101, 129, 150, 159, 162, 171, 206, 221, 225, 244, 258, 272, 297, 304, 334, 467, 499, 526, 625, 628], "ζ = 3/8*": [62, 75, 78, 92, 102, 131, 136, 149, 173, 174, 209, 212, 229, 247, 269, 274, 287, 319, 322, 463, 505, 520, 622, 623], "ζ = 1/2": [69, 82, 89, 92, 103, 121, 137, 143, 177, 182, 204, 217, 220, 257, 266, 279, 285, 309, 330, 461, 509, 517, 620, 621]}, "(0, 0, ζ)": {"ζ = 0": [0, 0, 0, 93, 101, 123, 141, 168, 175, 190, 194, 212, 228, 239, 252, 278, 280, 295, 348, 471, 499, 507, 627, 663], "ζ = 1/8*": [22, 27, 36, 94, 102, 124, 141, 162, 181, 184, 191, 221, 227, 245, 251, 278, 280, 292, 345, 471, 497, 506, 627, 662], "ζ = 1/4*": [46, 52, 68, 94, 101, 126, 144, 153, 170, 187, 190, 223, 231, 245, 262, 277, 281, 288, 336, 470, 495, 504, 625, 659], "ζ = 3/8*": [68, 70, 89, 96, 98, 130, 140, 153, 157, 187, 197, 217, 238, 240, 264, 277, 287, 289, 324, 468, 493, 504, 624, 654], "ζ = 1/2": [79, 81, 88, 89, 113, 122, 140, 148, 157, 186, 203, 210, 237, 246, 254, 277, 290, 301, 313, 467, 493, 504, 623, 652]}}, "density_of_states": {"bin_width_cm-1": 40, "percent_of_modes": [1, 8, 13, 12, 10, 12, 9, 8, 4, 2, 0, 2, 8, 3, 1, 7, 0]}, "mean_frequency_cm-1": 261, "mean_frequency_by_element_cm-1": {"Fe": 211, "Nb": 250, "F": 272}, "debye_temperature_of_the_mean_frequency_K": 501, "widest_gap_cm-1": 61, "branch_groups": [{"branches": 19, "range_cm-1": [0, 400], "kinetic_energy_percent": {"F": 72, "Fe": 16, "Nb": 12}}, {"branches": 5, "range_cm-1": [461, 668], "kinetic_energy_percent": {"F": 85, "Nb": 14}}], "zero_point_energy_meV_per_atom": 48.6, "vibrational_free_energy_meV_per_atom": {"50 K": 48, "100 K": 45, "200 K": 31, "298 K": 8, "600 K": -103, "1000 K": -307}, "vibrational_entropy_J_per_K_mol_atoms": {"50 K": 2.6, "100 K": 8.2, "200 K": 18.7, "298 K": 26.7, "600 K": 42.6, "1000 K": 55.0}, "isochoric_heat_capacity_J_per_K_mol_atoms": {"50 K": 5.1, "100 K": 11.6, "200 K": 18.4, "298 K": 21.3, "600 K": 23.9, "1000 K": 24.5}, "isochoric_specific_heat_at_298_K_J_per_g_K": 0.647, "mean_on_site_force_constant_N_per_m": {"Fe": 181, "Nb": 526, "F": 116}, "rms_displacement_along_one_axis_at_298_K_Å": {"Fe": 0.108, "Nb": 0.099, "F": 0.144}, "rms_displacement_along_one_axis_at_0_K_Å": {"Fe": 0.046, "Nb": 0.038, "F": 0.071}, "rms_displacement_by_axis_at_298_K_Å": {"Fe": {"a": 0.114, "b": 0.112, "c": 0.105}, "Nb": {"a": 0.106, "b": 0.104, "c": 0.096}, "F": {"a": 0.145, "b": 0.144, "c": 0.147}}}, "ground_state": {"method": "r²SCAN+U", "program": "dft", "energy_above_hull_meV_per_atom": 2, "magnetic_order": "ferrimagnetic"}, "notes_on_the_results": {"notes": ["For the interpolation, each force constant, apart from the dipoles' part, which is summed by Ewald's method, is shared among its pair's periodic images, with weights that fall as the seventh power of their distance, and the shares are then adjusted to meet Born and Huang's conditions of rotational invariance and zero stress. That leaves the modes at the superlattice's own wavevectors as they were calculated.", "Calculated apart, the lowest mode is 22 cm⁻¹ at q = (1/8, 1/4, 1/8), where the interpolation gives 19.", "The zone's boundary is listed only where a wave doubles the cell. The softest mode there has 39% of its kinetic energy on Nb, 34% on F and 27% on Fe.", "Its d or f orbitals are ordered, and how its modes split depends on which of their states the search found.", "The dispersion's lines are in the reciprocal axes of the conventional cell, and run from Γ up to the wave that doubles the primitive cell. A point with * is interpolated, which is least sure for the lowest branches, and can make a real mode imaginary, or an imaginary one real. At ζ = 0 the longitudinal modes have their shift for that direction.", "The remaining notes are on the crystal's structure and ground state.", "The crystal's relaxation began in space group R-3 with 8 atoms in the primitive cell, and didn't keep that symmetry.", "The crystal has moments on Nb, which has no U, and in our tests on such compounds the gap in r²SCAN+U was typically a third of HSE06's."]}, "run_times": {"this_property": ["r²SCAN+U single point, 124 runs (spin-polarised): from 40 s (8 atoms, 8×8×8 k-mesh) to 2.0 min (16 atoms, 256 k-points) on 16 vCPUs (AMD EPYC), summing to 2.6 h.", "r²SCAN+U single point, 61 runs (spin-polarised): from 72 s (8 atoms, 480 k-points) to 7.8 min (32 atoms, 128 k-points) on 16 vCPUs, summing to 3.8 h.", "PBEsol+U single point, 4 runs (8 atoms, spin-polarised): from 9 s (48 k-points, light settings) to 18 s (100 k-points) on 4 vCPUs (AMD EPYC), summing to 52 s.", "PBEsol+U single point (8 atoms, 7×7×7 k-mesh, spin-polarised): 19 s on 16 vCPUs (AMD EPYC).", "PBEsol+U search for the lowest filling of the orbitals, 2 runs (8 atoms, 3×3×3 k-mesh, spin-polarised, light settings): 8 to 45 s each on 4 vCPUs (AMD EPYC).", "PBEsol+U relaxation (8 atoms, 100 k-points, spin-polarised, 11 steps): 26 s on 16 vCPUs (AMD EPYC).", "PBEsol+U single point with band energies, 2 runs (8 atoms, 7×7×7 k-mesh, spin-polarised): 16 s (bands at 51 k-points) and 21 s (bands at 261 k-points) on 16 vCPUs (AMD EPYC).", "PBEsol+U DFPT permittivity and Born charges with their ground state (8 atoms, 5×5×5 k-mesh, 6×6×6 k-mesh for the field's response in a reduced basis, 640-point k-mesh for the sum of the electric susceptibility, spin-polarised): 2.0 min on 16 vCPUs (AMD EPYC).", "phonopy, phonon spectrum and thermal properties from given force constants (8 atoms): 5 s on 4 vCPUs (AMD EPYC).", "phonopy, phonon spectrum and thermal properties from given force constants (8 atoms): 20 s on 1 vCPU (Intel Xeon).", "phonopy, phonon density of states from given force constants (8 atoms): 9 s on 1 vCPU (Intel Xeon).", "phonopy, phonon dispersion from given force constants (8 atoms): 1 s on 1 vCPU (Intel Xeon).", "Together these used 104 vCPU-hours."]}}